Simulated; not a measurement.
{"formula": "V5Au", "space_group": "Cmmm", "property": "magnetocrystalline anisotropy and orbital moments", "method": {"name": "r²SCAN with spin–orbit coupling, in the projected form, by second variation, summed by tetrahedra, without the spins' canting", "program": "dft", "known_error": "On 20 ferromagnetic metals in our tests, given their measured structures and orders, it had the measured easy direction for 16 and the anisotropy constant within a factor of two for 10, but another order can reverse its sign. r²SCAN has no unique form for spins that can tilt. On 60 random magnets with small cells, in the DFT code but with smearing, older PAW data and coarser k-meshes, the spin–orbit part in its multicollinear form, which we trust less, differed from the projected form's by a median of 21%, and had the other sign for 6."}, "notes": ["In the calculated order, spins are opposed in all of the V1–V3 pairs at 2.59 Å and in half of the V3–V3 pairs at 3.01 Å. An element's sites are numbered as they come in the structure. The real crystal's pattern can be another.", "With so heavy an element, second variation can be a third off a self-consistent result.", "The anisotropy is for 0 K, and includes the dipolar energy. We haven't tested the orbital moments against measurements.", "The remaining notes are on the crystal's structure and ground state.", "r²SCAN can give a metal moments that are too large, or that the real one lacks, and can choose the wrong order."], "caution": "The crystal's structure or ground state is in some doubt; see the notes after the results.", "values": {"anisotropy_constant_MJ_per_m3": 0.31, "anisotropy_energy_meV_per_magnetic_atom": 0.055, "easy_axis": "c", "hard_axis": "[−0.97 1 0]", "direction_is_clear_of_the_k_point_error": true, "orbital_moments_μB": {"spins along c": {"V1": -0.011, "V2": -0.004, "V3": -0.002}, "spins along [1 0.12 0]": {"V1": -0.008, "V2": -0.004, "V3": -0.004}}}, "structure": {"cell": {"a": 4.364, "b": 12.425, "c": 3.112}, "sites": [["V", "2a", 0, 0, 0], ["V", "4i", 0, 0.3209, 0], ["V", "4j", 0, 0.1663, 0.5], ["Au", "2c", 0.5, 0, 0.5]], "relaxed_in": "r²SCAN", "starting_structure": "a calculated one from the Alexandria database"}, "ground_state": {"method": "r²SCAN", "program": "dft", "energy_above_hull_meV_per_atom": 30, "magnetic_order": "antiferromagnetic"}, "notes_on_the_results": {"notes": ["Spin–orbit coupling is added to the collinear state by second variation. In r²SCAN the spin moments within atomic spheres are V1 ±1.33, V2 ±0.38, V3 ±0.73 μB. The magnetic atoms are taken to be those of V1 and V3.", "The easiest direction is c. Spins along [1 0.12 0] cost 0.055 meV per magnetic atom more, and along [−0.97 1 0], the hardest, 0.109. The barrier between the first two is K = 0.313 MJ/m³, to within about 0.061 from the k-points and how they are summed. The order has less symmetry than the crystal, and this is for the domain whose spins are reversed by the shortest step along [1 −1 0] and kept by that along [110].", "In meV per magnetic atom, the energy along [1 0.12 0] less that along c is made of +0.060 from spin–orbit coupling in second variation with smearing, −0.005 from removing the smearing and −0.001 from the dipolar fields between the atoms (without a sample's shape). Half the change in each element's spin–orbit energy is V −0.016, Au +0.075. That splits what two elements cause together equally between them, and would add up to the first part if second order were exact.", "Orbital moments are means over a site's atoms, projected on orthogonalised (Löwdin) atomic orbitals, in second variation, and positive where parallel to the atom's spin.", "The dipolar part is summed over the spin density of the run without spin–orbit coupling. It leaves out each atom's field on itself, taking an atom to be all the points that lie nearest to it.", "In its projected form, r²SCAN sees the spin density only along the direction that is being tested, so a tilt of the spins away from that direction has no exchange field. Symmetry lets the spins cant when they lie along some of these directions. The projected form leaves out the energy of that canting, which can exceed the whole anisotropy, and reverse its sign.", "The finest k-mesh has 1,728 points. The directions' energies are summed on it by tetrahedra, which have no smearing but converge more slowly with the k-mesh. The density, the spin and orbital moments and the elements' shares have a Gaussian smearing of 0.1 eV. The PAW data and the cutoff, of 462 eV, are the defaults of the DFT code.", "The remaining notes are on the crystal's structure and ground state.", "In its magnetic order, a distortion strains the crystal by up to 0.2%, which is averaged out in the structure that is given."]}, "run_times": {"this_property": ["r²SCAN single point (12 atoms, 216 k-points, spin-polarised): 21 s on 8 vCPUs (Intel Xeon).", "NumPy and SciPy, dipolar sum over the spin density: 3 s on 8 vCPUs (Intel Xeon).", "r²SCAN single point with force-theorem magnetic anisotropy, continued from the converged state (12 atoms, 216 k-points, 1,728-point k-mesh for the non-self-consistent bands, spin-polarised): 4.2 min on 8 vCPUs (Intel Xeon).", "Together these used 37 vCPU-minutes."]}}